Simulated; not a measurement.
{"formula": "NaCuMnCl5", "space_group": "C2/c", "property": "electric field gradients and quadrupole couplings", "method": {"name": "r²SCAN+U+rVV10 (U = 1.7 eV on Mn)", "program": "dft", "known_error": "In our tests on 74 crystals, none a known magnet or with a U, 83 quadrupole couplings lay typically 10% from the measured ones, but small ones can be far off, and in four salts with nearly degenerate d orbitals Fe's Mössbauer splittings were mostly 1.6 to 3 times too large."}, "notes": ["The gradients are for atoms at rest. Vzz is the tensor's principal value of largest size. A coupling is the size of eQVzz/h, for the isotope's tabulated quadrupole moment Q (Stone, IAEA, INDC(NDS)-0833, 2021). A site's number counts its element's sites in the structure's order.", "The gradients are those of the magnetic state, whose order, uneven filling of the orbitals or slight distortion can give a site a gradient or an asymmetry that the structure's symmetry forbids. Where it makes a site's atoms differ, the largest is given. An NQR line leaves out the hyperfine field of that order, which would split it.", "The remaining notes are on the crystal's structure and ground state.", "r²SCAN binds monovalent Cu in halides too weakly against divalent Cu and the metal, by 0.3 to 0.5 eV for each Cu atom in our tests against measurement. So it makes the real CuCl, CuBr and CuI unstable, and halides with less Cu too stable.", "r²SCAN+U+rVV10 can choose the wrong magnetic order, or give one to a crystal that really has none."], "caution": "Some of these results are doubtful; see the notes after them.", "values": {"sites": {"Na": {"Vzz_1e21_V_per_m2": 0.9, "asymmetry": 0.29, "isotope": "23Na", "quadrupole_coupling_size_MHz": 2.25, "highest_NQR_line_MHz": 1.14}, "Cu": {"Vzz_1e21_V_per_m2": -12.9, "asymmetry": 0.08, "Vzz_axis": "at 65° to its shortest bond (to Cl)", "isotope": "63Cu", "quadrupole_coupling_size_MHz": 68.4, "highest_NQR_line_MHz": 34.3}, "Mn": {"Vzz_1e21_V_per_m2": -7.65, "asymmetry": 0.51, "isotope": "55Mn", "quadrupole_coupling_size_MHz": 61.0, "highest_NQR_line_MHz": 17.5}, "Cl1": {"Vzz_1e21_V_per_m2": -8.52, "asymmetry": 0.81, "isotope": "35Cl", "quadrupole_coupling_size_MHz": 16.8, "highest_NQR_line_MHz": 9.3}, "Cl2": {"Vzz_1e21_V_per_m2": 8.99, "asymmetry": 0.97, "isotope": "35Cl", "quadrupole_coupling_size_MHz": 17.8, "highest_NQR_line_MHz": 10.2}, "Cl3": {"Vzz_1e21_V_per_m2": 14.4, "asymmetry": 0.68, "isotope": "35Cl", "quadrupole_coupling_size_MHz": 28.5, "highest_NQR_line_MHz": 15.3}}}, "structure": {"cell": {"a": 7.928, "b": 10.364, "c": 9.92, "beta": 102.49}, "sites": [["Na", "4c", 0.25, 0.25, 0], ["Cu", "4e", 0, 0.103, 0.25], ["Mn", "4e", 0, 0.4369, 0.25], ["Cl", "4e", 0, 0.6605, 0.25], ["Cl", "8f", 0.0551, 0.2564, 0.4159], ["Cl", "8f", 0.2107, 0.0396, 0.8332]], "relaxed_in": "r²SCAN+U+rVV10 (U = 1.7 eV on Mn)", "starting_structure": "a calculated one from the Alexandria database"}, "ground_state": {"method": "r²SCAN+U+rVV10", "program": "dft", "energy_above_hull_meV_per_atom": 149, "magnetic_order": "antiferromagnetic"}, "notes_on_the_results": {"notes": ["By Löwdin's projections, Cu's d orbitals hold 9.45 electrons, and dxy + dx²−y² − (dxz + dyz)/2 − dz² is −0.49, with z along the axis of Vzz. These counts move charge from anions to cations, so they compare only between sites with like neighbours, and to about 0.03 electron. A positive imbalance makes Vzz more positive, but uneven p orbitals, which aren't counted, often outweigh it.", "Where the asymmetry is near 1, Vzz's sign and axis say little.", "The remaining notes are on the crystal's structure and ground state.", "The crystal's relaxation moved far from the starting structure.", "The crystal has moments on Cu, which has no U, and in our tests on such compounds the gap in r²SCAN+U+rVV10 was typically a third of HSE06's."]}, "run_times": {"this_property": ["r²SCAN+U+rVV10 single point with electric field gradients (32 atoms, 48 k-points, spin-polarised): 1.8 min on 16 vCPUs (Intel Xeon).", "r²SCAN+U+rVV10 single point (32 atoms, 48 k-points, spin-polarised): 2.6 min on 16 vCPUs (Intel Xeon).", "Together these used 71 vCPU-minutes."]}}